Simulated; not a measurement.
{"formula": "Y5FeAu2", "space_group": "Pbam", "property": "Bader charges", "method": {"name": "r²SCAN, with Bader's analysis of the density", "program": "our DFT code", "known_error": "In our tests on over 100 crystals, our DFT code's and VASP's mean charges of an element differed by 0.01 e in the median, and by about 0.3 e at most, in perchlorates, where our DFT code's match a calculation with all the electrons."}, "notes": ["Sites are numbered by element in the order of the structure's list, and are given only where an element's atoms differ by 0.05 e or more.", "A Bader charge is not an oxidation state: in a salt it's usually smaller, and in an alloy it also counts how the atoms share the space.", "Our own script averages the atoms' charges, and gives any maximum of the density on a bond between two like atoms of a non-metal or metalloid to those atoms.", "Electrons between the atoms, as in an electride, count as an atom's unless the density has a maximum there.", "The values leave out spin–orbit coupling.", "The remaining notes are on the crystal's structure and ground state.", "r²SCAN puts the magnetic metals Cr, Fe and Co too low in energy beside many of their compounds, so one that has been made can seem unstable, most of all where that element is among its competing phases.", "r²SCAN can give a metal moments that are too large, or that the real one lacks, and can choose the wrong order."], "structure": {"cell": {"a": 8.57, "b": 11.806, "c": 4.017}, "sites": [["Y", "2a", 0, 0, 0], ["Y", "4g", 0.1553, 0.3106, 0], ["Y", "4h", 0.1777, 0.5849, 0.5], ["Fe", "2c", 0, 0.5, 0], ["Au", "4h", 0.0554, 0.8253, 0.5]], "relaxed_in": "r²SCAN", "starting_structure": "a guess, made by putting other elements into a known structure and scaling its cell"}, "values": {"mean_charges_e": {"Y": 1.4, "Fe": -2.41, "Au": -2.3}, "charges_of_unlike_sites_e": {"Y1": 1.36, "Y2": 1.5, "Y3": 1.32}, "mean_basin_volumes_Å3": {"Y": 18.9, "Fe": 32.5, "Au": 38.2}}, "ground_state": {"method": "r²SCAN", "program": "our DFT code", "energy_above_hull_meV_per_atom": 141, "magnetic_order": "antiferromagnetic"}, "run_times": {"this_property": ["Our DFT code, r²SCAN single point with Bader charges (32 atoms, 108 k-points, spin-polarised): 7.8 min on 16 vCPUs (Intel Xeon)."]}}